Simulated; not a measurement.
{"formula": "AgZnCrF6", "space_group": "P-31c", "property": "electronic permittivity and Born charges", "method": {"name": "HSE06 perturbation theory, with the ions held, on the structure from r²SCAN+U (U = 1 eV on Cr), in its magnetic order", "program": "dft", "known_error": "In our tests of HSE06 on 15 magnetic insulators, beside four in which it gave no value or didn't finish, the electronic permittivity was typically 6% from the measured one, and no crystal's mean error was much over 10%, except in two compounds of Eu, whose values were 20 and 51% too high."}, "notes": ["The indices and the reflectance, at normal incidence, hold well below the gap and above the vibrations, and the polarisability is by Clausius and Mossotti's relation. A single permittivity is a mean over directions, and the single index and the reflectance follow from the mean electronic permittivity. The principal indices are listed lowest first, and the birefringence is their spread.", "Tensors have x along a and y in the plane of a and b, and a Born tensor is that of the atom at its site's listed position, with a row for each direction of the field.", "The structure's stability wasn't tested in HSE06.", "The remaining notes are on the crystal's structure and ground state.", "In our tests on five chlorides and bromides, the gap in r²SCAN with a U was up to 1.5 eV too narrow. We have tested no fluoride, whose gap may be several eV too narrow.", "r²SCAN+U can choose the wrong magnetic order, or give one to a crystal that really has none."], "caution": "The crystal's structure or ground state is in some doubt; see the notes after the results.", "values": {"electronic_permittivity": 2.36, "refractive_index": 1.54, "principal_refractive_indices": [1.508, 1.553, 1.553], "birefringence": 0.045, "reflectance_below_the_gap": 0.045, "electronic_polarisability_Å3_per_formula_unit": 9.19, "electronic_permittivity_tensor": [[2.41, 0, 0], [0, 2.41, 0], [0, 0, 2.27]], "born_charges_e": [{"site": "Ag", "mean": 1.4, "tensor": [[1.32, -0.03, 0], [0.03, 1.32, 0], [0, 0, 1.55]]}, {"site": "Zn", "mean": 2.23, "tensor": [[2.49, 0, 0], [0, 2.49, 0], [0, 0, 1.71]]}, {"site": "Cr", "mean": 3.05, "tensor": [[3.28, 0, 0], [0, 3.28, 0], [0, 0, 2.59]]}, {"site": "F", "mean": -1.11, "tensor": [[-1.16, -0.27, 0.02], [-0.31, -1.2, -0.43], [0.02, -0.42, -0.97]]}]}, "structure": {"cell": {"a": 5.269, "c": 10.246}, "sites": [["Ag", "2b", 0, 0, 0], ["Zn", "2c", "1/3", "2/3", 0.25], ["Cr", "2d", "2/3", "1/3", 0.25], ["F", "12i", 0.0166, 0.3766, 0.647]], "relaxed_in": "r²SCAN+U (U = 1 eV on Cr)", "starting_structure": "a calculated one from the Alexandria database"}, "ground_state": {"method": "r²SCAN+U", "program": "dft", "energy_above_hull_meV_per_atom": 23, "magnetic_order": "ferromagnetic", "kind_of_order_is_decided_in_this_method": false}, "notes_on_the_results": {"notes": ["The remaining notes are on the crystal's structure and ground state.", "The magnetic order is undecided, since the lowest states are too close to rank with confidence.", "The gap depends on the order: in r²SCAN+U and on the same k-points, another state, with opposed spins and no net moment, has a gap that is 0.10 eV wider."]}, "run_times": {"this_property": ["HSE06 single point (18 atoms, 12 k-points, spin-polarised): 17 s on 16 vCPUs (AMD EPYC).", "HSE06 DFPT permittivity and Born charges with their ground state (18 atoms, 12 k-points, further k-points of its own for the field's response, spin-polarised): 2.7 min on 16 vCPUs (AMD EPYC).", "Together these used 48 vCPU-minutes."]}}